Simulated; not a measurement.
{"material": "amorphous Lu₀.₈Sc₀.₂O₁.₅ on GaN", "family": "amorphous insulators on GaN and silicon carbide", "design": {"channel": "GaN", "host": "Lu", "guest": "Sc", "share": 0.2, "nitrogen": 0}, "what": "one periodic stack of amorphous Lu₀.₈Sc₀.₂O₁.₅ and GaN(0001), with two interfaces", "formula": "Ga120Lu32Sc8H18N120O69", "method": "Quenched from the melt with the learned potential PET-MAD, and partly relaxed in r²SCAN with the channel's inner planes held. The barriers use this stack's line-up, HSE06 edges for the channel, and dielectric-dependent PBE0 edges for the vibrating glass. The channel is two mirrored halves, whose backs are capped with hydrogen and face each other across a gap.", "check_against_measurements": {"summary": "Barriers for holes were compared with 18 photoemission values from three groups, mostly of simple oxides on GaN. A change of insulator within one group's values was 0.63 eV off, against 1.03 eV for predicting no change, but among the metal oxides alone it was hardly better than predicting no change. Barriers for electrons failed the same check (1.6 eV off, no better than no change), and oxynitrides, the interface's own dipole and the other properties are unchecked.", "properties": {"barrier for holes": {"bar": "missed, with an error in a change of 0.63 eV, where 0.5 was allowed and predicting no change gives 1.03", "least_change_taken_as_resolved": "0.65 eV"}}, "failed": {"barrier for electrons": "an error in a change of 1.63 eV, against a bar of 0.50 and 1.60 for predicting no change"}}, "known_limit": "Against 12 measured cases on GaN and SiC, ten of this method's conduction edges were within about 0.8 eV, as often high as low. MgO's was about 3 eV too low, and that of an oxide of Al and Ti 1.5 eV too high. So a change in the barrier for electrons between insulators was no better than predicting none.", "caveats": ["By our own rule, a cell is partly crystallised if its cations' strongest Bragg peak is over half a perfect crystal's. Glassy ones have 0.15 to 0.4 of it, and some lie between.", "The hybrid's gaps of these glasses can miss those of real films by about 2 eV either way. Silica's is 9.9 eV against a measured 8.9 (Afanas'ev and Stesmans, 2000), and MgO's barriers on GaN are 2.3 eV for holes and 0.1 for electrons, against a measured 1.2 and 2.8 (Supardan and colleagues, 2019)."], "quench_ps": 13.8, "partly_crystallised": false, "strongest_bragg_peak_of_the_cations": 0.328, "barriers_ev": {"electrons": 1.26, "holes": 1.352}, "r2scan_gap_at_one_k_point_ev": 2.419, "largest_force_left_ev_angstrom": 0.088, "structure_from_learned_potential": {"lattice_angstrom": [[9.567, 5.524, 0.0], [-9.567, 5.524, 0.0], [0.0, 0.0, 44.986]], "sites_fractional": [["Ga", 0.996, 0.4976, 0.6247], ["Ga", 0.162, 0.8297, 0.6242], ["Ga", 0.9932, 0.994, 0.6221], ["Ga", 0.1628, 0.3311, 0.6219], ["Ga", 0.329, 0.6653, 0.6232], ["Ga", 0.3321, 0.1654, 0.6224], ["Ga", 0.4967, 0.4977, 0.6225], ["Ga", 0.6642, 0.8318, 0.6224], ["Ga", 0.4939, 0.998, 0.6242], ["Ga", 0.6623, 0.3302, 0.6251], ["Ga", 0.8304, 0.6648, 0.6246], ["Ga", 0.8301, 0.1667, 0.6235], ["N", 0.1622, 0.6628, 0.6095], ["N", 0.3283, 0.9962, 0.6095], ["N", 0.1629, 0.1631, 0.6091], ["N", 0.3306, 0.4992, 0.609], ["N", 0.4963, 0.8323, 0.6097], ["N", 0.499, 0.3324, 0.6092], ["N", 0.6656, 0.6656, 0.6092], ["N", 0.8291, 0.9996, 0.6089], ["N", 0.6605, 0.1644, 0.6098], ["N", 0.8292, 0.4971, 0.6106], ["N", 0.996, 0.8284, 0.6092], ["N", 0.9962, 0.3327, 0.6092], ["Ga", 0.1657, 0.6658, 0.5661], ["Ga", 0.3328, 0.9991, 0.566], ["Ga", 0.1664, 0.1662, 0.5657], ["Ga", 0.3332, 0.5002, 0.5657], ["Ga", 0.4995, 0.8334, 0.566], ["Ga", 0.5005, 0.3334, 0.5659], ["Ga", 0.6673, 0.6667, 0.5659], ["Ga", 0.8329, 0.0003, 0.5656], ["Ga", 0.6656, 0.1665, 0.5663], ["Ga", 0.8327, 0.4996, 0.5666], ["Ga", 0.9998, 0.8323, 0.5659], ["Ga", 0.9991, 0.3335, 0.5659], ["N", 0.0, 0.5, 0.5517], ["N", 0.1667, 0.8333, 0.5517], ["N", 0.0, 0.0, 0.5517], ["N", 0.1667, 0.3333, 0.5517], ["N", 0.3333, 0.6667, 0.5517], ["N", 0.3333, 0.1667, 0.5517], ["N", 0.5, 0.5, 0.5517], ["N", 0.6667, 0.8333, 0.5517], ["N", 0.5, 0.0, 0.5517], ["N", 0.6667, 0.3333, 0.5517], ["N", 0.8333, 0.6667, 0.5517], ["N", 0.8333, 0.1667, 0.5517], ["Ga", 0.0, 0.5, 0.5082], ["Ga", 0.1667, 0.8333, 0.5082], ["Ga", 0.0, 0.0, 0.5082], ["Ga", 0.1667, 0.3333, 0.5082], ["Ga", 0.3333, 0.6667, 0.5082], ["Ga", 0.3333, 0.1667, 0.5082], ["Ga", 0.5, 0.5, 0.5082], ["Ga", 0.6667, 0.8333, 0.5082], ["Ga", 0.5, 0.0, 0.5082], ["Ga", 0.6667, 0.3333, 0.5082], ["Ga", 0.8333, 0.6667, 0.5082], ["Ga", 0.8333, 0.1667, 0.5082], ["N", 0.1667, 0.6667, 0.494], ["N", 0.3333, 1.0, 0.494], ["N", 0.1667, 0.1667, 0.494], ["N", 0.3333, 0.5, 0.494], ["N", 0.5, 0.8333, 0.494], ["N", 0.5, 0.3333, 0.494], ["N", 0.6667, 0.6667, 0.494], ["N", 0.8333, 1.0, 0.494], ["N", 0.6667, 0.1667, 0.494], ["N", 0.8333, 0.5, 0.494], ["N", 0.0, 0.8333, 0.494], ["N", 1.0, 0.3333, 0.494], ["Ga", 0.1667, 0.6667, 0.4505], ["Ga", 0.3333, 1.0, 0.4505], ["Ga", 0.1667, 0.1667, 0.4505], ["Ga", 0.3333, 0.5, 0.4505], ["Ga", 0.5, 0.8333, 0.4505], ["Ga", 0.5, 0.3333, 0.4505], ["Ga", 0.6667, 0.6667, 0.4505], ["Ga", 0.8333, 1.0, 0.4505], ["Ga", 0.6667, 0.1667, 0.4505], ["Ga", 0.8333, 0.5, 0.4505], ["Ga", 0.0, 0.8333, 0.4505], ["Ga", 1.0, 0.3333, 0.4505], ["N", 0.0, 0.5, 0.4363], ["N", 0.1667, 0.8333, 0.4363], ["N", 0.0, 0.0, 0.4363], ["N", 0.1667, 0.3333, 0.4363], ["N", 0.3333, 0.6667, 0.4363], ["N", 0.3333, 0.1667, 0.4363], ["N", 0.5, 0.5, 0.4363], ["N", 0.6667, 0.8333, 0.4363], ["N", 0.5, 0.0, 0.4363], ["N", 0.6667, 0.3333, 0.4363], ["N", 0.8333, 0.6667, 0.4363], ["N", 0.8333, 0.1667, 0.4363], ["Ga", 0.0, 0.5, 0.3928], ["Ga", 0.1667, 0.8333, 0.3928], ["Ga", 0.0, 0.0, 0.3928], ["Ga", 0.1667, 0.3333, 0.3928], ["Ga", 0.3333, 0.6667, 0.3928], ["Ga", 0.3333, 0.1667, 0.3928], ["Ga", 0.5, 0.5, 0.3928], ["Ga", 0.6667, 0.8333, 0.3928], ["Ga", 0.5, 0.0, 0.3928], ["Ga", 0.6667, 0.3333, 0.3928], ["Ga", 0.8333, 0.6667, 0.3928], ["Ga", 0.8333, 0.1667, 0.3928], ["N", 0.1667, 0.6667, 0.3785], ["N", 0.3333, 1.0, 0.3785], ["N", 0.1667, 0.1667, 0.3785], ["N", 0.3333, 0.5, 0.3785], ["N", 0.5, 0.8333, 0.3785], ["N", 0.5, 0.3333, 0.3785], ["N", 0.6667, 0.6667, 0.3785], ["N", 0.8333, 1.0, 0.3785], ["N", 0.6667, 0.1667, 0.3785], ["N", 0.8333, 0.5, 0.3785], ["N", 0.0, 0.8333, 0.3785], ["N", 1.0, 0.3333, 0.3785], ["H", 0.3333, 1.0, 0.3559], ["H", 0.1667, 0.1667, 0.3559], ["H", 0.3333, 0.5, 0.3559], ["H", 0.5, 0.8333, 0.3559], ["H", 0.6667, 0.6667, 0.3559], ["H", 0.6667, 0.1667, 0.3559], ["H", 0.8333, 0.5, 0.3559], ["H", 0.0, 0.8333, 0.3559], ["H", 1.0, 0.3333, 0.3559], ["Ga", 0.0081, 0.4984, 0.0002], ["Ga", 0.1704, 0.8334, 0.0008], ["Ga", 0.0039, 0.9995, 0.9998], ["Ga", 0.1693, 0.3287, 0.0022], ["Ga", 0.3387, 0.6659, 0.9999], ["Ga", 0.3378, 0.167, 0.9995], ["Ga", 0.5049, 0.5003, 0.0001], ["Ga", 0.6709, 0.8341, 0.9995], ["Ga", 0.5073, 0.0045, 0.0002], ["Ga", 0.6714, 0.3334, 0.9992], ["Ga", 0.8386, 0.666, 0.0009], ["Ga", 0.8361, 0.1672, 0.9994], ["N", 0.1721, 0.6668, 0.0143], ["N", 0.3379, 0.0006, 0.0141], ["N", 0.17, 0.1623, 0.015], ["N", 0.3381, 0.5, 0.0142], ["N", 0.5042, 0.8343, 0.0136], ["N", 0.5054, 0.3339, 0.014], ["N", 0.6715, 0.6676, 0.0143], ["N", 0.8372, 0.0004, 0.0138], ["N", 0.6713, 0.1692, 0.0145], ["N", 0.8391, 0.499, 0.0135], ["N", 0.0034, 0.8331, 0.0144], ["N", 0.0019, 0.3306, 0.0148], ["Ga", 0.1673, 0.6665, 0.0577], ["Ga", 0.334, 0.0003, 0.0576], ["Ga", 0.167, 0.1656, 0.058], ["Ga", 0.3344, 0.5004, 0.0578], ["Ga", 0.5007, 0.8336, 0.0574], ["Ga", 0.5006, 0.3331, 0.0575], ["Ga", 0.6672, 0.6669, 0.0577], ["Ga", 0.8339, 0.0002, 0.0574], ["Ga", 0.6673, 0.1673, 0.0577], ["Ga", 0.8339, 0.4995, 0.0575], ["Ga", 0.0004, 0.8337, 0.0578], ["Ga", 0.9996, 0.3326, 0.0579], ["N", 0.0, 0.5, 0.072], ["N", 0.1667, 0.8333, 0.072], ["N", 0.0, 0.0, 0.072], ["N", 0.1667, 0.3333, 0.072], ["N", 0.3333, 0.6667, 0.072], ["N", 0.3333, 0.1667, 0.072], ["N", 0.5, 0.5, 0.072], ["N", 0.6667, 0.8333, 0.072], ["N", 0.5, 0.0, 0.072], ["N", 0.6667, 0.3333, 0.072], ["N", 0.8333, 0.6667, 0.072], ["N", 0.8333, 0.1667, 0.072], ["Ga", 0.0, 0.5, 0.1155], ["Ga", 0.1667, 0.8333, 0.1155], ["Ga", 0.0, 0.0, 0.1155], ["Ga", 0.1667, 0.3333, 0.1155], ["Ga", 0.3333, 0.6667, 0.1155], ["Ga", 0.3333, 0.1667, 0.1155], ["Ga", 0.5, 0.5, 0.1155], ["Ga", 0.6667, 0.8333, 0.1155], ["Ga", 0.5, 0.0, 0.1155], ["Ga", 0.6667, 0.3333, 0.1155], ["Ga", 0.8333, 0.6667, 0.1155], ["Ga", 0.8333, 0.1667, 0.1155], ["N", 0.1667, 0.6667, 0.1297], ["N", 0.3333, 1.0, 0.1297], ["N", 0.1667, 0.1667, 0.1297], ["N", 0.3333, 0.5, 0.1297], ["N", 0.5, 0.8333, 0.1297], ["N", 0.5, 0.3333, 0.1297], ["N", 0.6667, 0.6667, 0.1297], ["N", 0.8333, 1.0, 0.1297], ["N", 0.6667, 0.1667, 0.1297], ["N", 0.8333, 0.5, 0.1297], ["N", 0.0, 0.8333, 0.1297], ["N", 1.0, 0.3333, 0.1297], ["Ga", 0.1667, 0.6667, 0.1732], ["Ga", 0.3333, 1.0, 0.1732], ["Ga", 0.1667, 0.1667, 0.1732], ["Ga", 0.3333, 0.5, 0.1732], ["Ga", 0.5, 0.8333, 0.1732], ["Ga", 0.5, 0.3333, 0.1732], ["Ga", 0.6667, 0.6667, 0.1732], ["Ga", 0.8333, 1.0, 0.1732], ["Ga", 0.6667, 0.1667, 0.1732], ["Ga", 0.8333, 0.5, 0.1732], ["Ga", 0.0, 0.8333, 0.1732], ["Ga", 1.0, 0.3333, 0.1732], ["N", 0.0, 0.5, 0.1874], ["N", 0.1667, 0.8333, 0.1874], ["N", 0.0, 0.0, 0.1874], ["N", 0.1667, 0.3333, 0.1874], ["N", 0.3333, 0.6667, 0.1874], ["N", 0.3333, 0.1667, 0.1874], ["N", 0.5, 0.5, 0.1874], ["N", 0.6667, 0.8333, 0.1874], ["N", 0.5, 0.0, 0.1874], ["N", 0.6667, 0.3333, 0.1874], ["N", 0.8333, 0.6667, 0.1874], ["N", 0.8333, 0.1667, 0.1874], ["Ga", 0.0, 0.5, 0.2309], ["Ga", 0.1667, 0.8333, 0.2309], ["Ga", 0.0, 0.0, 0.2309], ["Ga", 0.1667, 0.3333, 0.2309], ["Ga", 0.3333, 0.6667, 0.2309], ["Ga", 0.3333, 0.1667, 0.2309], ["Ga", 0.5, 0.5, 0.2309], ["Ga", 0.6667, 0.8333, 0.2309], ["Ga", 0.5, 0.0, 0.2309], ["Ga", 0.6667, 0.3333, 0.2309], ["Ga", 0.8333, 0.6667, 0.2309], ["Ga", 0.8333, 0.1667, 0.2309], ["N", 0.1667, 0.6667, 0.2452], ["N", 0.3333, 1.0, 0.2452], ["N", 0.1667, 0.1667, 0.2452], ["N", 0.3333, 0.5, 0.2452], ["N", 0.5, 0.8333, 0.2452], ["N", 0.5, 0.3333, 0.2452], ["N", 0.6667, 0.6667, 0.2452], ["N", 0.8333, 1.0, 0.2452], ["N", 0.6667, 0.1667, 0.2452], ["N", 0.8333, 0.5, 0.2452], ["N", 0.0, 0.8333, 0.2452], ["N", 1.0, 0.3333, 0.2452], ["H", 0.3333, 1.0, 0.2678], ["H", 0.1667, 0.1667, 0.2678], ["H", 0.3333, 0.5, 0.2678], ["H", 0.5, 0.8333, 0.2678], ["H", 0.6667, 0.6667, 0.2678], ["H", 0.6667, 0.1667, 0.2678], ["H", 0.8333, 0.5, 0.2678], ["H", 0.0, 0.8333, 0.2678], ["H", 1.0, 0.3333, 0.2678], ["Sc", 0.2221, 0.485, 0.8152], ["Lu", 0.575, 0.0343, 0.7589], ["O", 0.6958, 0.0247, 0.901], ["O", 0.6808, 0.3361, 0.9569], ["O", 0.4504, 0.2566, 0.8525], ["O", 0.6588, 0.8281, 0.6639], ["Lu", 0.6112, 0.6699, 0.8102], ["O", 0.1609, 0.6183, 0.8296], ["O", 0.5331, 0.5132, 0.9592], ["O", 0.5268, 0.1835, 0.9045], ["Lu", 0.3445, 0.0392, 0.8787], ["O", 0.8312, 0.6623, 0.6666], ["O", 0.504, 0.5107, 0.6632], ["Lu", 0.6729, 0.317, 0.8684], ["O", 0.9907, 0.6796, 0.9071], ["Sc", 0.0317, 0.8456, 0.9322], ["O", 0.5165, 0.54, 0.7704], ["O", 0.1694, 0.1835, 0.7278], ["O", 0.9962, 0.8197, 0.7186], ["Lu", 0.8083, 0.2526, 0.8073], ["Lu", 0.1546, 0.1513, 0.6823], ["O", 0.4197, 0.5531, 0.8319], ["Lu", 0.3702, 0.3892, 0.8627], ["Lu", 0.3009, 0.8037, 0.8012], ["Lu", 0.6936, 0.4427, 0.764], ["O", 0.8132, 0.1733, 0.6638], ["O", 0.4897, 0.8369, 0.7173], ["Lu", 0.0681, 0.5358, 0.7545], ["O", 0.3075, 0.9833, 0.7164], ["O", 0.1739, 0.8356, 0.9595], ["O", 0.156, 0.658, 0.7146], ["O", 0.8138, 0.1529, 0.9588], ["O", 0.9842, 0.9828, 0.6627], ["Lu", 0.9435, 0.6069, 0.814], ["O", 0.7142, 0.7929, 0.8494], ["O", 0.3076, 0.9507, 0.835], ["O", 0.8829, 0.4451, 0.7798], ["O", 0.3364, 0.6655, 0.9579], ["Lu", 0.1449, 0.9335, 0.7529], ["O", 0.0099, 0.9971, 0.958], ["O", 0.8706, 0.4142, 0.8432], ["O", 0.643, 0.6729, 0.714], ["O", 0.3461, 0.1869, 0.959], ["Lu", 0.1767, 0.1745, 0.9314], ["Lu", 0.8278, 0.3268, 0.6951], ["O", 0.343, 0.5148, 0.7184], ["Lu", 0.1309, 0.686, 0.8736], ["O", 0.3658, 0.9861, 0.7751], ["Lu", 0.0775, 0.152, 0.8124], ["Lu", 0.1659, 0.4803, 0.6908], ["O", 0.9792, 0.737, 0.8508], ["O", 0.2971, 0.2263, 0.7929], ["O", 0.6306, 0.1345, 0.8406], ["Sc", 0.6696, 0.1591, 0.9314], ["Lu", 0.4249, 0.1455, 0.8096], ["O", 0.3411, 0.359, 0.9083], ["Lu", 0.9617, 0.1475, 0.7485], ["Lu", 0.6512, 0.499, 0.6928], ["O", 0.3205, 0.8437, 0.8935], ["Lu", 0.8723, 0.4979, 0.9326], ["O", 0.5222, 0.8309, 0.7875], ["Lu", 0.4587, 0.681, 0.7512], ["Lu", 0.8414, 0.0108, 0.9313], ["O", 0.8151, 0.3237, 0.9027], ["Lu", 0.348, 0.8449, 0.9392], ["Sc", 0.8201, 0.7142, 0.8743], ["O", 0.1564, 0.8058, 0.6647], ["O", 0.265, 0.6002, 0.7758], ["Sc", 0.3155, 0.8334, 0.6927], ["O", 0.4805, 0.993, 0.6661], ["O", 0.5155, 0.3397, 0.7268], ["O", 0.6814, 0.5211, 0.8988], ["O", 0.3285, 0.6647, 0.6652], ["O", 0.6846, 0.8293, 0.9585], ["O", 0.5141, 0.0141, 0.9589], ["Lu", 0.1877, 0.4799, 0.9364], ["O", 0.6137, 0.2381, 0.7829], ["O", 0.8423, 0.8265, 0.9102], ["Sc", 0.4941, 0.6587, 0.6858], ["O", 0.0131, 0.1878, 0.9079], ["O", 0.0717, 0.3142, 0.7888], ["O", 0.1269, 0.5067, 0.8933], ["O", 0.9908, 0.4933, 0.6666], ["Sc", 0.9982, 0.6727, 0.692], ["Lu", 0.5052, 0.3401, 0.9326], ["O", 0.7801, 0.1078, 0.7737], ["O", 0.1678, 0.3182, 0.9621], ["O", 0.0031, 0.355, 0.7237], ["O", 0.8242, 0.5022, 0.7197], ["O", 0.6459, 0.1509, 0.7173], ["O", 0.8494, 0.6659, 0.9588], ["O", 0.3347, 0.172, 0.6633], ["O", 0.1731, 0.0035, 0.9055], ["O", 0.8867, 0.1363, 0.8391], ["O", 0.0259, 0.4939, 0.9591], ["Lu", 0.9815, 0.3044, 0.8755], ["O", 0.1694, 0.3232, 0.8466], ["Lu", 0.3494, 0.3466, 0.7504], ["Lu", 0.8408, 0.8425, 0.6957], ["Lu", 0.4708, 0.1607, 0.6954], ["O", 0.018, 0.0136, 0.7757], ["O", 0.8319, 0.0101, 0.7154], ["O", 0.0991, 0.7382, 0.7782], ["Sc", 0.6919, 0.6743, 0.9388], ["Lu", 0.6659, 0.9995, 0.6891], ["Lu", 0.694, 0.9829, 0.856], ["O", 0.6553, 0.33, 0.6672], ["O", 0.1558, 0.3228, 0.6628], ["O", 0.7392, 0.5752, 0.8041]]}, "structure_after_r2scan": {"lattice_angstrom": [[9.567, 5.524, 0.0], [-9.567, 5.524, 0.0], [0.0, 0.0, 44.986]], "sites_fractional": [["Ga", 0.9972, 0.4986, 0.6243], ["Ga", 0.1644, 0.8315, 0.6238], ["Ga", 0.9944, 0.9948, 0.6213], ["Ga", 0.1631, 0.3314, 0.6223], ["Ga", 0.3303, 0.6654, 0.6233], ["Ga", 0.3298, 0.1652, 0.6232], ["Ga", 0.4976, 0.4984, 0.6231], ["Ga", 0.665, 0.8325, 0.6227], ["Ga", 0.4958, 0.9991, 0.6239], ["Ga", 0.6629, 0.3309, 0.6246], ["Ga", 0.8317, 0.6654, 0.6241], ["Ga", 0.8306, 0.1671, 0.6233], ["N", 0.1637, 0.6639, 0.6094], ["N", 0.3299, 0.9985, 0.6094], ["N", 0.1633, 0.1645, 0.6088], ["N", 0.3312, 0.4991, 0.6093], ["N", 0.4971, 0.8327, 0.6096], ["N", 0.4978, 0.3318, 0.6096], ["N", 0.6663, 0.6662, 0.6093], ["N", 0.8294, 0.0, 0.6087], ["N", 0.6618, 0.1655, 0.6094], ["N", 0.83, 0.4976, 0.6102], ["N", 0.9977, 0.8288, 0.6089], ["N", 0.9972, 0.3334, 0.6092], ["Ga", 0.1661, 0.6661, 0.5662], ["Ga", 0.3329, 0.9997, 0.5661], ["Ga", 0.1666, 0.1666, 0.5657], ["Ga", 0.3333, 0.5002, 0.566], ["Ga", 0.4996, 0.8335, 0.5661], ["Ga", 0.5001, 0.3332, 0.5662], ["Ga", 0.6672, 0.6668, 0.566], ["Ga", 0.8326, 0.0003, 0.5657], ["Ga", 0.6658, 0.1667, 0.5662], ["Ga", 0.8329, 0.4996, 0.5665], ["Ga", 0.9998, 0.8321, 0.5658], ["Ga", 0.9995, 0.3336, 0.566], ["N", 0.0, 0.5, 0.5517], ["N", 0.1667, 0.8333, 0.5517], ["N", 0.0, 0.0, 0.5517], ["N", 0.1667, 0.3333, 0.5517], ["N", 0.3333, 0.6667, 0.5517], ["N", 0.3333, 0.1667, 0.5517], ["N", 0.5, 0.5, 0.5517], ["N", 0.6667, 0.8333, 0.5517], ["N", 0.5, 0.0, 0.5517], ["N", 0.6667, 0.3333, 0.5517], ["N", 0.8333, 0.6667, 0.5517], ["N", 0.8333, 0.1667, 0.5517], ["Ga", 0.0, 0.5, 0.5082], ["Ga", 0.1667, 0.8333, 0.5082], ["Ga", 0.0, 0.0, 0.5082], ["Ga", 0.1667, 0.3333, 0.5082], ["Ga", 0.3333, 0.6667, 0.5082], ["Ga", 0.3333, 0.1667, 0.5082], ["Ga", 0.5, 0.5, 0.5082], ["Ga", 0.6667, 0.8333, 0.5082], ["Ga", 0.5, 0.0, 0.5082], ["Ga", 0.6667, 0.3333, 0.5082], ["Ga", 0.8333, 0.6667, 0.5082], ["Ga", 0.8333, 0.1667, 0.5082], ["N", 0.1667, 0.6667, 0.494], ["N", 0.3333, 1.0, 0.494], ["N", 0.1667, 0.1667, 0.494], ["N", 0.3333, 0.5, 0.494], ["N", 0.5, 0.8333, 0.494], ["N", 0.5, 0.3333, 0.494], ["N", 0.6667, 0.6667, 0.494], ["N", 0.8333, 1.0, 0.494], ["N", 0.6667, 0.1667, 0.494], ["N", 0.8333, 0.5, 0.494], ["N", 0.0, 0.8333, 0.494], ["N", 1.0, 0.3333, 0.494], ["Ga", 0.1667, 0.6667, 0.4505], ["Ga", 0.3333, 1.0, 0.4505], ["Ga", 0.1667, 0.1667, 0.4505], ["Ga", 0.3333, 0.5, 0.4505], ["Ga", 0.5, 0.8333, 0.4505], ["Ga", 0.5, 0.3333, 0.4505], ["Ga", 0.6667, 0.6667, 0.4505], ["Ga", 0.8333, 1.0, 0.4505], ["Ga", 0.6667, 0.1667, 0.4505], ["Ga", 0.8333, 0.5, 0.4505], ["Ga", 0.0, 0.8333, 0.4505], ["Ga", 1.0, 0.3333, 0.4505], ["N", 0.0, 0.5, 0.4363], ["N", 0.1667, 0.8333, 0.4363], ["N", 0.0, 0.0, 0.4363], ["N", 0.1667, 0.3333, 0.4363], ["N", 0.3333, 0.6667, 0.4363], ["N", 0.3333, 0.1667, 0.4363], ["N", 0.5, 0.5, 0.4363], ["N", 0.6667, 0.8333, 0.4363], ["N", 0.5, 0.0, 0.4363], ["N", 0.6667, 0.3333, 0.4363], ["N", 0.8333, 0.6667, 0.4363], ["N", 0.8333, 0.1667, 0.4363], ["Ga", 0.0, 0.5, 0.3928], ["Ga", 0.1667, 0.8333, 0.3928], ["Ga", 0.0, 0.0, 0.3928], ["Ga", 0.1667, 0.3333, 0.3928], ["Ga", 0.3333, 0.6667, 0.3928], ["Ga", 0.3333, 0.1667, 0.3928], ["Ga", 0.5, 0.5, 0.3928], ["Ga", 0.6667, 0.8333, 0.3928], ["Ga", 0.5, 0.0, 0.3928], ["Ga", 0.6667, 0.3333, 0.3928], ["Ga", 0.8333, 0.6667, 0.3928], ["Ga", 0.8333, 0.1667, 0.3928], ["N", 0.1667, 0.6667, 0.3785], ["N", 0.3333, 1.0, 0.3785], ["N", 0.1667, 0.1667, 0.3785], ["N", 0.3333, 0.5, 0.3785], ["N", 0.5, 0.8333, 0.3785], ["N", 0.5, 0.3333, 0.3785], ["N", 0.6667, 0.6667, 0.3785], ["N", 0.8333, 1.0, 0.3785], ["N", 0.6667, 0.1667, 0.3785], ["N", 0.8333, 0.5, 0.3785], ["N", 0.0, 0.8333, 0.3785], ["N", 1.0, 0.3333, 0.3785], ["H", 0.3333, 1.0, 0.3559], ["H", 0.1667, 0.1667, 0.3559], ["H", 0.3333, 0.5, 0.3559], ["H", 0.5, 0.8333, 0.3559], ["H", 0.6667, 0.6667, 0.3559], ["H", 0.6667, 0.1667, 0.3559], ["H", 0.8333, 0.5, 0.3559], ["H", 0.0, 0.8333, 0.3559], ["H", 1.0, 0.3333, 0.3559], ["Ga", 0.0056, 0.5003, 0.0001], ["Ga", 0.1687, 0.8352, 0.0009], ["Ga", 0.0032, 0.0025, 0.0001], ["Ga", 0.168, 0.3309, 0.0026], ["Ga", 0.3363, 0.6659, 0.9999], ["Ga", 0.3367, 0.1696, 0.9994], ["Ga", 0.5042, 0.5025, 0.0006], ["Ga", 0.6701, 0.8366, 0.0], ["Ga", 0.5054, 0.0058, 0.0006], ["Ga", 0.6699, 0.3356, 0.9993], ["Ga", 0.8376, 0.6685, 0.0009], ["Ga", 0.8346, 0.1695, 0.9998], ["N", 0.1706, 0.6684, 0.0143], ["N", 0.3363, 0.0027, 0.0141], ["N", 0.1695, 0.1647, 0.0152], ["N", 0.3373, 0.5017, 0.0145], ["N", 0.5021, 0.8351, 0.0137], ["N", 0.5044, 0.3357, 0.0142], ["N", 0.6713, 0.67, 0.0146], ["N", 0.8368, 0.0031, 0.0141], ["N", 0.6695, 0.171, 0.0147], ["N", 0.8377, 0.5011, 0.0137], ["N", 0.0026, 0.8355, 0.0144], ["N", 0.0009, 0.3334, 0.015], ["Ga", 0.1672, 0.6668, 0.0576], ["Ga", 0.3338, 0.0009, 0.0575], ["Ga", 0.1671, 0.1658, 0.058], ["Ga", 0.3343, 0.5007, 0.0578], ["Ga", 0.5003, 0.8336, 0.0574], ["Ga", 0.5006, 0.3334, 0.0574], ["Ga", 0.6673, 0.6673, 0.0577], ["Ga", 0.834, 0.0007, 0.0574], ["Ga", 0.6672, 0.1676, 0.0577], ["Ga", 0.8337, 0.4997, 0.0574], ["Ga", 0.0003, 0.8339, 0.0578], ["Ga", 0.9994, 0.3331, 0.0579], ["N", 0.0, 0.5, 0.072], ["N", 0.1667, 0.8333, 0.072], ["N", 0.0, 0.0, 0.072], ["N", 0.1667, 0.3333, 0.072], ["N", 0.3333, 0.6667, 0.072], ["N", 0.3333, 0.1667, 0.072], ["N", 0.5, 0.5, 0.072], ["N", 0.6667, 0.8333, 0.072], ["N", 0.5, 0.0, 0.072], ["N", 0.6667, 0.3333, 0.072], ["N", 0.8333, 0.6667, 0.072], ["N", 0.8333, 0.1667, 0.072], ["Ga", 0.0, 0.5, 0.1155], ["Ga", 0.1667, 0.8333, 0.1155], ["Ga", 0.0, 0.0, 0.1155], ["Ga", 0.1667, 0.3333, 0.1155], ["Ga", 0.3333, 0.6667, 0.1155], ["Ga", 0.3333, 0.1667, 0.1155], ["Ga", 0.5, 0.5, 0.1155], ["Ga", 0.6667, 0.8333, 0.1155], ["Ga", 0.5, 0.0, 0.1155], ["Ga", 0.6667, 0.3333, 0.1155], ["Ga", 0.8333, 0.6667, 0.1155], ["Ga", 0.8333, 0.1667, 0.1155], ["N", 0.1667, 0.6667, 0.1297], ["N", 0.3333, 1.0, 0.1297], ["N", 0.1667, 0.1667, 0.1297], ["N", 0.3333, 0.5, 0.1297], ["N", 0.5, 0.8333, 0.1297], ["N", 0.5, 0.3333, 0.1297], ["N", 0.6667, 0.6667, 0.1297], ["N", 0.8333, 1.0, 0.1297], ["N", 0.6667, 0.1667, 0.1297], ["N", 0.8333, 0.5, 0.1297], ["N", 0.0, 0.8333, 0.1297], ["N", 1.0, 0.3333, 0.1297], ["Ga", 0.1667, 0.6667, 0.1732], ["Ga", 0.3333, 1.0, 0.1732], ["Ga", 0.1667, 0.1667, 0.1732], ["Ga", 0.3333, 0.5, 0.1732], ["Ga", 0.5, 0.8333, 0.1732], ["Ga", 0.5, 0.3333, 0.1732], ["Ga", 0.6667, 0.6667, 0.1732], ["Ga", 0.8333, 1.0, 0.1732], ["Ga", 0.6667, 0.1667, 0.1732], ["Ga", 0.8333, 0.5, 0.1732], ["Ga", 0.0, 0.8333, 0.1732], ["Ga", 1.0, 0.3333, 0.1732], ["N", 0.0, 0.5, 0.1874], ["N", 0.1667, 0.8333, 0.1874], ["N", 0.0, 0.0, 0.1874], ["N", 0.1667, 0.3333, 0.1874], ["N", 0.3333, 0.6667, 0.1874], ["N", 0.3333, 0.1667, 0.1874], ["N", 0.5, 0.5, 0.1874], ["N", 0.6667, 0.8333, 0.1874], ["N", 0.5, 0.0, 0.1874], ["N", 0.6667, 0.3333, 0.1874], ["N", 0.8333, 0.6667, 0.1874], ["N", 0.8333, 0.1667, 0.1874], ["Ga", 0.0, 0.5, 0.2309], ["Ga", 0.1667, 0.8333, 0.2309], ["Ga", 0.0, 0.0, 0.2309], ["Ga", 0.1667, 0.3333, 0.2309], ["Ga", 0.3333, 0.6667, 0.2309], ["Ga", 0.3333, 0.1667, 0.2309], ["Ga", 0.5, 0.5, 0.2309], ["Ga", 0.6667, 0.8333, 0.2309], ["Ga", 0.5, 0.0, 0.2309], ["Ga", 0.6667, 0.3333, 0.2309], ["Ga", 0.8333, 0.6667, 0.2309], ["Ga", 0.8333, 0.1667, 0.2309], ["N", 0.1667, 0.6667, 0.2452], ["N", 0.3333, 1.0, 0.2452], ["N", 0.1667, 0.1667, 0.2452], ["N", 0.3333, 0.5, 0.2452], ["N", 0.5, 0.8333, 0.2452], ["N", 0.5, 0.3333, 0.2452], ["N", 0.6667, 0.6667, 0.2452], ["N", 0.8333, 1.0, 0.2452], ["N", 0.6667, 0.1667, 0.2452], ["N", 0.8333, 0.5, 0.2452], ["N", 0.0, 0.8333, 0.2452], ["N", 1.0, 0.3333, 0.2452], ["H", 0.3333, 1.0, 0.2678], ["H", 0.1667, 0.1667, 0.2678], ["H", 0.3333, 0.5, 0.2678], ["H", 0.5, 0.8333, 0.2678], ["H", 0.6667, 0.6667, 0.2678], ["H", 0.6667, 0.1667, 0.2678], ["H", 0.8333, 0.5, 0.2678], ["H", 0.0, 0.8333, 0.2678], ["H", 1.0, 0.3333, 0.2678], ["Sc", 0.2008, 0.4802, 0.8144], ["Lu", 0.5295, 0.0371, 0.7564], ["O", 0.6879, 0.0237, 0.9024], ["O", 0.6768, 0.3401, 0.9572], ["O", 0.4382, 0.2567, 0.8542], ["O", 0.6609, 0.8301, 0.6641], ["Lu", 0.5997, 0.6463, 0.8124], ["O", 0.1452, 0.6171, 0.8298], ["O", 0.5328, 0.5173, 0.96], ["O", 0.5195, 0.1848, 0.9055], ["Lu", 0.3382, 0.04, 0.8798], ["O", 0.8354, 0.6632, 0.666], ["O", 0.5077, 0.5113, 0.6637], ["Lu", 0.6597, 0.3073, 0.8678], ["O", 0.9804, 0.6863, 0.9062], ["Sc", 0.0268, 0.8499, 0.9328], ["O", 0.5045, 0.5546, 0.7709], ["O", 0.1761, 0.1658, 0.7306], ["O", 0.0069, 0.8322, 0.7163], ["Lu", 0.7891, 0.2338, 0.8065], ["Lu", 0.1419, 0.1481, 0.6841], ["O", 0.4015, 0.5492, 0.8322], ["Lu", 0.3501, 0.3853, 0.8627], ["Lu", 0.2673, 0.8073, 0.8008], ["Lu", 0.6837, 0.4306, 0.7639], ["O", 0.8133, 0.1733, 0.6635], ["O", 0.4904, 0.8255, 0.7149], ["Lu", 0.0425, 0.5394, 0.7523], ["O", 0.3481, 0.9866, 0.7197], ["O", 0.17, 0.8372, 0.9596], ["O", 0.1594, 0.662, 0.714], ["O", 0.8082, 0.1557, 0.9596], ["O", 0.9852, 0.9813, 0.6615], ["Lu", 0.9255, 0.5879, 0.8152], ["O", 0.7, 0.7831, 0.8504], ["O", 0.2863, 0.9519, 0.8364], ["O", 0.8634, 0.4285, 0.7798], ["O", 0.3274, 0.661, 0.9579], ["Lu", 0.1277, 0.9512, 0.7531], ["O", 0.0079, 0.0023, 0.9584], ["O", 0.8567, 0.3972, 0.843], ["O", 0.6514, 0.6724, 0.7135], ["O", 0.3433, 0.193, 0.959], ["Lu", 0.1732, 0.1795, 0.9315], ["Lu", 0.8295, 0.3292, 0.6941], ["O", 0.3393, 0.5102, 0.7189], ["Lu", 0.1248, 0.6922, 0.8736], ["O", 0.3199, 0.9957, 0.7766], ["Lu", 0.0573, 0.1484, 0.8146], ["Lu", 0.1673, 0.4829, 0.691], ["O", 0.9622, 0.7259, 0.8501], ["O", 0.2829, 0.2472, 0.7958], ["O", 0.614, 0.1233, 0.8427], ["Sc", 0.6628, 0.1616, 0.9323], ["Lu", 0.3993, 0.1504, 0.8106], ["O", 0.3352, 0.3671, 0.9089], ["Lu", 0.9392, 0.1476, 0.7501], ["Lu", 0.6569, 0.5021, 0.6929], ["O", 0.3159, 0.8447, 0.8941], ["Lu", 0.8656, 0.5016, 0.9318], ["O", 0.4676, 0.8473, 0.7831], ["Lu", 0.43, 0.6827, 0.7527], ["Lu", 0.8382, 0.0162, 0.9318], ["O", 0.8033, 0.3236, 0.9029], ["Lu", 0.3438, 0.8435, 0.9397], ["Sc", 0.8149, 0.7132, 0.8762], ["O", 0.1655, 0.8139, 0.6643], ["O", 0.2327, 0.5835, 0.7751], ["Sc", 0.3238, 0.834, 0.6919], ["O", 0.4853, 0.9967, 0.6655], ["O", 0.5158, 0.3425, 0.7271], ["O", 0.6783, 0.5292, 0.9018], ["O", 0.3308, 0.6628, 0.6651], ["O", 0.6835, 0.835, 0.9592], ["O", 0.5078, 0.0142, 0.9595], ["Lu", 0.1751, 0.4759, 0.9359], ["O", 0.5869, 0.2292, 0.784], ["O", 0.8388, 0.8332, 0.911], ["Sc", 0.4985, 0.6609, 0.6872], ["O", 0.0093, 0.1991, 0.9094], ["O", 0.032, 0.2987, 0.7918], ["O", 0.1091, 0.5097, 0.8937], ["O", 0.9942, 0.4975, 0.6661], ["Sc", 0.0063, 0.6803, 0.6905], ["Lu", 0.5024, 0.3473, 0.9322], ["O", 0.7461, 0.0953, 0.7704], ["O", 0.1622, 0.3202, 0.9628], ["O", 0.0014, 0.3539, 0.7235], ["O", 0.8338, 0.5069, 0.7202], ["O", 0.6491, 0.1585, 0.7162], ["O", 0.8482, 0.6713, 0.9591], ["O", 0.3206, 0.1647, 0.6643], ["O", 0.1653, 0.0075, 0.9053], ["O", 0.8688, 0.1234, 0.8405], ["O", 0.017, 0.4958, 0.959], ["Lu", 0.9664, 0.3046, 0.8756], ["O", 0.1493, 0.3234, 0.8478], ["Lu", 0.3476, 0.353, 0.7496], ["Lu", 0.8415, 0.8419, 0.6945], ["Lu", 0.472, 0.1639, 0.6937], ["O", 0.9969, 0.0152, 0.7772], ["O", 0.8489, 0.0196, 0.713], ["O", 0.0666, 0.7278, 0.778], ["Sc", 0.6886, 0.679, 0.9394], ["Lu", 0.6694, 0.002, 0.6903], ["Lu", 0.6769, 0.9731, 0.8579], ["O", 0.6559, 0.3322, 0.6666], ["O", 0.1541, 0.3226, 0.6633], ["O", 0.7116, 0.5419, 0.8066]]}, "definitions": "The barrier for holes is the channel's valence edge less the insulator's, and that for electrons is the insulator's conduction edge less the channel's. By our own rule, the glass's valence edge passes over one filled level for every 20 anions, which in oxides usually puts it 0.2 to 0.7 eV under the highest, and with nitrogen can put it further. Its conduction edge passes over up to as many empty levels that are spread over fewer than ten atoms.", "run_times": ["r²SCAN and HSE06 on the channel's crystal (4 atoms): 11 s on 16 vCPUs (Intel Xeon).", "melt, quench and vibrations of the glass with PET-MAD, 6 runs (100 atoms): 2,195 to 3,966 s each on 4 vCPUs (AMD EPYC).", "r²SCAN relaxation of the glass in the DFT code, 6 runs (100 atoms): 201 to 616 s each on 16 vCPUs (AMD EPYC, Intel Xeon).", "levels of the glass in the DFT code, once with HSE06 and twice with dielectric-dependent PBE0, 6 runs (100 atoms): 675 to 823 s each on 16 vCPUs (Intel Xeon).", "melt and quench of the insulator on the channel with PET-MAD, 10 runs (277 atoms): 797 to 1,746 s each on 16 vCPUs (AMD EPYC, Intel Xeon).", "r²SCAN relaxation of the stack in the DFT code, 10 runs (367 atoms): 353 to 829 s each on 16 vCPUs (AMD EPYC, Intel Xeon)."]}